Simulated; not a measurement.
{"property": "adsorption energy", "adsorbate": "NbCl5", "adsorbate_name": "niobium pentachloride", "adsorbate_formula": "Cl5Nb", "surface": "bare α-Al₂O₃(0001)", "series": ["Adsorption of the compounds MCl5 on bare α-Al₂O₃(0001), changing the central atom M", "Adsorption of NbCl5 on bare oxides, changing the oxide", "Adsorption of NbCl5 on α-Al₂O₃(0001), changing how the surface is ended"], "definition": "The energy of the slab with one adsorbate, less those of the relaxed clean slab and the free adsorbate, so that a negative one means binding. It has no zero-point, thermal or spin–orbit term.", "method": "Plane-wave PAW DFT, with a dipole correction and Gaussian smearing of 0.01 eV, extrapolated to none. r²SCAN+rVV10 relaxed the slabs at a cutoff of 570 eV with the Γ point. rev-vdW-DF2, RPBE-D3, HSE06-D3 and ωB97M-V are self-consistent single points on those structures, at 510 eV (570 for ωB97M-V). D3 is the dftd3 library's, with zero damping for RPBE and Becke–Johnson damping for HSE06. The free adsorbate is in a box, at Γ. The DFT code's cutoffs are the middle of a smooth edge, and its single points have its search for lower electronic states. The slab's runs have no spin, and that with the adsorbate was tested for a magnetic state.", "slab": "The slab was cut from the bulk crystal, with 4 Al–O₃–Al layers, of which the lowest is held. Its back is bare and relaxed. Its cell has 56 Al and 84 O, and one adsorbate on one side, which is 0.73 per nm².", "search": "The learned potential PET-MAD with D3 and another learned potential proposed poses from 208 starts and 48 further moves. DFT took a few steps in 13 trials, and went on to relax 6. The search was for the whole molecule, and didn't look for its reactions, whose products may lie much lower. One of DFT's starts was a structure from a separate study on the same slab. Starts were put in contact, so a barrier may lie between the gas and a structure here.", "known_errors": "Against 25 measured energies of small molecules on bare MgO, TiO₂ and ZnO, r²SCAN+rVV10 passed our check. It missed them by 0.12 eV on average (20% of their mean), always binding too strongly, and changes between like cases by 0.08 eV (23%). The other methods' errors in the energies were 9% in rev-vdW-DF2, 17% in RPBE-D3, 24% in HSE06-D3 and 19% in ωB97M-V. None of those adsorbates had Cl or Nb, so this case counts as unchecked. In 76 adsorptions of molecules on silicon and, less often, its oxide and nitride, mostly weak ones, the mean differences from our values corrected to CCSD(T) were 8% (0.05 eV) for r²SCAN+rVV10, 10% for rev-vdW-DF2, 12% for ωB97M-V, 15% for RPBE-D3 and 17% for HSE06-D3. In 70 random cases, two searches that were at least as thorough as this one differed by over 0.05 eV in five (by up to 1.2 eV, or about 50%), and in a sixth only one of them found a minimum with the molecule whole. So a lower structure is missed in a few per cent or more. In 25 cases, 1.3 to 2 times the area moved the energy by 0.02 eV on average (1%), and 0.19 at most. In 27 cases on nine crystalline faces, a slab half as thick again moved it by 0.01 eV on average (1%) and 0.08 at most, but on rutile TiO₂(110) the thickness moved it by up to 0.3 eV (12%).", "adsorption_energy_eV": {"r²SCAN+rVV10": -3.01, "rev-vdW-DF2": -2.72, "RPBE-D3": -2.59, "HSE06-D3": -3.29, "ωB97M-V": -3.13}, "agreement": "The 5 functionals agree on the sign. They span 0.70 eV, or 23% of r²SCAN+rVV10's value.", "lower_product_from_another_start": {"about": "So in r²SCAN+rVV10 the whole adsorbate is at best metastable. The barrier to this wasn't calculated and may be high, and other products may lie lower.", "binding": "It is split into Cl4Nb (bonded to the surface's Al and O) and Cl (bonded to the surface's Al). Within the adsorbate 1 Nb–Cl bond opened. Within the slab 1 Al–O bond opened and 1 Al–O bond formed.", "energy_from_the_same_zero_eV": {"r²SCAN+rVV10": -4.01, "rev-vdW-DF2": -3.66, "RPBE-D3": -3.81, "HSE06-D3": -4.33, "ωB97M-V": -4.18}}, "log10_of_the_desorption_rate_per_s": {"about": "Only an estimate, which takes the binding energy for the barrier. Its prefactor of 1e16 per second is assumed, and could be off by two or three powers of ten. Each 0.1 eV of error in the energy is about another, and r²SCAN+rVV10 mostly binds too strongly, so the true rate is probably higher, and may lie outside the range. A reaction may come first.", "150 °C": {"r²SCAN+rVV10": -20, "range_over_the_functionals": [-23, -15]}, "300 °C": {"r²SCAN+rVV10": -10, "range_over_the_functionals": [-13, -7]}}, "in_r²SCAN+rVV10": {"geometry": {"about": "A bond here is a distance within 0.4 Å of the sum of two covalent radii, or 0.3 Å with H.", "binding": "Its Nb is bonded to 3 O of the surface; 3 of its Cl are each bonded to 1 Al of the surface.", "bonds_to_the_surface": {"adsorbate Nb (which had bonds to 5 Cl) to surface O (which had bonds to 3 Al)": {"ang": [2.13, 2.18, 2.37], "bond_index_ICOBI": [0.57, 0.48, 0.37]}, "adsorbate Cl (which had bonds to 1 Nb) to surface Al (which had bonds to 3 O)": {"ang": [2.19, 2.21, 2.22], "bond_index_ICOBI": [0.62, 0.62, 0.59]}}, "height_of_its_lowest_Nb_over_the_outermost_Al_and_O_ang": 1.76, "its_most_changed_bonds_free_and_adsorbed_ang": {"Nb–Cl": [[2.272, 2.585], [2.324, 2.62], [2.324, 2.539], [2.273, 2.442]]}, "largest_move_in_the_slab_but_for_H_ang": {"Al": 0.41}, "shortest_distance_to_its_periodic_images_ang": 8.0}, "parts_of_the_energy_eV": {"straining_the_slab": 2.83, "straining_the_adsorbate": 5.06, "joining_the_two_in_those_shapes": -10.9}, "rVV10's_term_within_the_whole_eV": -0.68, "bader_charges_e": {"net_on_the_adsorbate's_atoms": -0.5, "at_its_closest_bonds_before_and_after": {"adsorbate Cl (which had bonds to 1 Nb)": [-0.47, -0.69], "surface Al (which had bonds to 3 O)": [2.55, 2.56], "adsorbate Nb (which had bonds to 5 Cl)": [2.41, 2.53], "surface O (which had bonds to 3 Al)": [-1.71, -1.54]}}, "dipole_of_the_free_adsorbate_debye": 0.01, "shift_of_the_vacuum_level_on_adsorption_eV": 0.82, "vibrations": {"about": "Harmonic and unscaled. The slab is fixed but for atoms bonded to the adsorbate (unless 6.5 or more times as heavy as their partner), so some modes are partly the slab's. The zero-point change is with all of it fixed. The adsorbed list has only modes with over 12% of their kinetic energy on the adsorbate, so it may lack the Nb–O and Al–Cl stretching against the surface, in which mostly the slab's lighter atom moves. Modes against the surface are rough, and those under 100 cm⁻¹ aren't listed.", "free_per_cm": [433, 431, 396, 392, 320, 182, 182, 176, 147, 147], "adsorbed_per_cm": [440, 417, 411, 382, 358, 334, 294, 262, 251, 231, 213, 209, 204, 190, 180, 164, 146, 129, 120], "change_of_zero_point_energy_on_adsorption_eV": 0.05}, "other_relaxed_structures": [{"binding": "Its Nb is bonded to 2 O of the surface; 3 of its Cl are each bonded to 1 Al of the surface. Within the slab 1 Al–O bond opened.", "closest_bonds": ["adsorbate Nb (which had bonds to 5 Cl) to surface O (which had bonds to 3 Al), 1.99 Å", "adsorbate Nb (which had bonds to 5 Cl) to surface O (which had bonds to 3 Al), 2.09 Å"], "energy_from_the_same_zero_eV": -2.9}, {"binding": "Its Nb is bonded to 1 O of the surface; 3 of its Cl are each bonded to 1 Al of the surface. Within the slab 2 Al–O bonds opened.", "closest_bonds": ["adsorbate Nb (which had bonds to 5 Cl) to surface O (which had bonds to 3 Al), 1.82 Å", "adsorbate Cl (which had bonds to 1 Nb) to surface Al (which had bonds to 3 O), 2.24 Å"], "energy_from_the_same_zero_eV": -2.81}], "structure": {"about": "In Å, from the slab's nearest atom, with z along the outward normal.", "cell_ang": [[12.576, 0.0, 0.0], [-6.288, 10.891, 0.0], [0.0, 0.0, 28.0]], "adsorbate": ["Nb 1.12 0.72 1.66", "Cl 1.03 0.85 4.10", "Cl -0.64 2.47 2.39", "Cl 2.61 -1.00 2.30", "Cl -0.47 -1.22 2.41", "Cl 3.12 2.13 2.33"], "nearest_atoms_of_the_slab": ["O 0.00 0.00 0.00", "O 2.43 0.47 -0.06", "Al -0.80 3.03 0.29", "Al 0.07 -1.80 0.34", "Al 3.83 1.55 0.31", "O 0.83 2.32 -0.05", "O 3.48 3.09 -0.33", "O 1.63 -2.23 -0.23", "O -2.01 1.95 -0.25", "O 4.33 -1.56 -0.18", "O -1.18 -2.76 -0.24", "Al 1.06 0.95 -1.48", "Al 2.81 -1.15 -1.03", "O -1.03 4.64 -0.19", "O -2.74 -0.69 -0.17", "O 5.30 0.87 -0.18", "Al 4.62 -3.22 -0.01", "Al 1.94 3.52 -1.06", "Al -1.65 0.42 -1.06"]}}, "orbital_levels_from_the_vacuum_eV": {"about": "A thin slab's edges differ from a thick crystal's, and may be those of either face. An empty level within 1.2 eV of the vacuum is left out.", "r²SCAN+rVV10": {"clean_slab_over_the_whole_zone": {"highest_filled": -6.63, "lowest_empty": -1.29}, "free_adsorbate": {"highest_filled": -8.13, "lowest_empty": -4.95}, "with_the_adsorbate_on_the_mesh": {"highest_filled": -7.06, "lowest_empty": -5.72, "shares_of_those_on_the_adsorbate": [0.83, 0.89]}}, "HSE06": {"clean_slab_over_the_whole_zone": {"highest_filled": -7.37}, "free_adsorbate": {"highest_filled": -8.76, "lowest_empty": -4.71}, "with_the_adsorbate_on_the_mesh": {"highest_filled": -7.7, "lowest_empty": -5.41, "shares_of_those_on_the_adsorbate": [0.86, 0.89]}}}, "runs_below": "They are those on the slab with its adsorbate, and any that ran out of memory. The references' had like inputs, and are left out with their warnings. The first steps were stopped after six on purpose, which the DFT code can call a failure.", "run_times": ["relaxations with a learned potential, and not DFT (146 atoms): 32 s on one shared H100.", "search for poses with the learned potential PET-MAD-S 1.6.0 and D3 (146 atoms): 890 s on 16 vCPUs (Intel Xeon).", "r²SCAN+rVV10 first steps from several poses in the DFT code, 4 runs (146 atoms): 97 to 236 s each on 8 vCPUs (AMD EPYC).", "r²SCAN+rVV10 relaxation, 4 runs (146 atoms): 72 to 126 s each on 8 vCPUs (AMD EPYC, AMD EPYC 9755).", "r²SCAN+rVV10 forces at displaced structures, for vibrations, in the DFT code (146 atoms): 1,837 s on 8 vCPUs (AMD EPYC).", "r²SCAN+rVV10 single point, 4 runs (146 atoms): 122 to 235 s each on 8 vCPUs (AMD EPYC, AMD EPYC 9755).", "rev-vdW-DF2 and RPBE single points, 2 runs (146 atoms): 47 to 62 s each on 8 vCPUs (AMD EPYC, AMD EPYC 9755).", "HSE06 single point (146 atoms): 13 s on one H200.", "ωB97M-V single point (146 atoms): 24 s on one H200.", "HSE06 single point (146 atoms): 584 s on 8 vCPUs (AMD EPYC 9755).", "ωB97M-V single point (146 atoms): 1,690 s on 8 vCPUs (AMD EPYC 9755)."]}